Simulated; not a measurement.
{"formula": "NaV3(SO4)2(OH)6", "space_group": "R-3m", "property": "magnetocrystalline anisotropy and orbital moments", "method": {"name": "r²SCAN with spin–orbit coupling, in the projected form, by second variation, without the spins' canting", "program": "dft", "known_error": "Our tests hardly cover such a crystal, and so don't give its error. r²SCAN has no unique form for spins that can tilt. On 60 random magnets with small cells, in the DFT code but with older PAW data and coarser k-meshes, the spin–orbit part in its multicollinear form, which we trust less, differed from the projected form's by a median of 21%, and had the other sign for 6."}, "notes": ["These values belong to the calculated collinear order, which may well not be the real one, and another order would have others.", "The anisotropy is for 0 K, and includes the dipolar energy. We haven't tested the orbital moments against measurements.", "The remaining notes are on the crystal's structure and ground state.", "In our tests on oxides, the gap in r²SCAN with a U missed measured ones by 0.5 eV on average, and was about as often too wide as too narrow.", "r²SCAN+U can choose the wrong magnetic order, or give one to a crystal that really has none."], "caution": "Some of these results are doubtful; see the notes after them.", "values": {"anisotropy_constant_MJ_per_m3": -0.25, "anisotropy_energy_meV_per_magnetic_atom": -0.13, "easy_plane_at_right_angles_to": "c", "direction_is_clear_of_the_known_error": null, "field_that_turns_it_out_of_the_plane_T": 2.3, "spin_magnetisation_T": 0.27, "orbital_moments_μB": {"spins along c": {"V": -0.015}, "spins along a": {"V": -0.034}}}, "structure": {"cell": {"a": 7.286, "c": 16.832}, "sites": [["Na", "3a", 0, 0, 0], ["V", "9d", 0.5, 0, 0.5], ["H", "18h", 0.1386, 0.8614, 0.5615], ["S", "6c", 0, 0, 0.3111], ["O", "6c", 0, 0, 0.3982], ["O", "18h", 0.111, 0.889, 0.7179], ["O", "18h", 0.127, 0.873, 0.1331]], "relaxed_in": "r²SCAN+U (U = 1 eV on V)", "starting_structure": "a measured one, of the deuterated compound, from the Crystallography Open Database"}, "ground_state": {"method": "r²SCAN+U", "program": "dft", "energy_above_hull_meV_per_atom": 0, "magnetic_order": "ferromagnetic", "kind_of_order_is_decided_in_this_method": false}, "notes_on_the_results": {"notes": ["These values may be far off, even in sign, since it is an insulator whose V has 2 of one spin's d orbitals, and none of the other's, over 80% full.", "Spin–orbit coupling is added to the collinear state by second variation. In r²SCAN the spin moments within atomic spheres are V 1.55 μB. This calculation leaves out the U, so its moments and gap differ from the ground state's. Without spin–orbit coupling, and on a rough k-mesh, the gap is about 0.9 eV.", "The spins come out lying in the plane at right angles to c. Along c they cost 0.134 meV per magnetic atom more, so K = −0.250 MJ/m³. In our tests on insulators semilocal functionals have missed by as much as this K, so which direction is easiest is in some doubt.", "In meV per magnetic atom, the energy along a less that along c is made of −0.125 from spin–orbit coupling in second variation and −0.010 from the dipolar fields between the atoms (without a sample's shape). Half the change in each element's spin–orbit energy is Na +0.000, V −0.121, H +0.000, S +0.000, O −0.003. That splits what two elements cause together equally between them, and would add up to the first part if second order were exact.", "Orbital moments are means over a site's atoms, projected on orthogonalised (Löwdin) atomic orbitals, in second variation, and positive where parallel to the atom's spin.", "As a magnet it has no easy axis, and so no magnetic hardness.", "The dipolar part is summed over the spin density of the run without spin–orbit coupling. It leaves out each atom's field on itself, taking an atom to be all the points that lie nearest to it. With touching spheres as the atoms, it would be −0.011 meV per magnetic atom, in place of −0.010.", "In its projected form, r²SCAN sees the spin density only along the direction that is being tested, so a tilt of the spins away from that direction has no exchange field. Symmetry lets the spins cant when they lie along some of these directions. The projected form leaves out the energy of that canting, which can exceed the whole anisotropy, and reverse its sign. Second variation in the multicollinear form, which includes canting but can also give an ion a false anisotropy, above all one of spin ½, would make the whole energy along a less that along c −0.028 meV per magnetic atom, in place of −0.134.", "The finest k-mesh has 512 points, with a smearing of 0.05 eV. The directions are compared by their free energies at that smearing. The PAW data and the cutoff, of 594 eV, are the defaults of the DFT code.", "The remaining notes are on the crystal's structure and ground state.", "The magnetic order is undecided, since the lowest states are too close to rank with confidence."]}, "run_times": {"this_property": ["r²SCAN single point, 2 runs (26 atoms, spin-polarised): 24 s (50 k-points) and 24 s (4×4×4 k-mesh) on 4 vCPUs (Intel Xeon).", "NumPy and SciPy, dipolar sum over the spin density: 28 s on 4 vCPUs (Intel Xeon).", "r²SCAN single point with force-theorem magnetic anisotropy, continued from the converged state, 2 runs (26 atoms, 4×4×4 k-mesh, 8×8×8 k-mesh for the non-self-consistent bands, spin-polarised): 2.7 to 4.2 min each on 4 vCPUs (Intel Xeon).", "Together these used 33 vCPU-minutes."]}}